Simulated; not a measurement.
{"fragment": "CNH", "formula": "CHN", "face": "NiAl(100)", "about": "Part of a network of reactions for the thermal atomic layer deposition of NiAl on itself. The slab was cut from the crystal at rev-vdW-DF2's lattice (a = 2.881 Å), and is 8.6 Å thick, with its lowest 57% of atoms held and Al outermost. In rev-vdW-DF2 its surface energy is 26% above that of the lowest face that was tried, (110), at chemical potentials midway between those of the film's equilibria with its two neighbouring solids. In rev-vdW-DF2's tests of this slab with Cl, CO and an adatom, a finer k-mesh than the energies' moved an energy of adsorption by up to 0.02 eV (1.4%), a wider cell (where the site was the same) by 0.007 eV (0.4%), and more held layers by 0.03 eV (1.9%), where the percentages are of those energies' mean size.", "method": "Plane-wave PAW DFT. rev-vdW-DF2 made the structures and vibrations, from starts that learned potentials proposed, and r²SCAN+rVV10, optB88-vdW and RPBE are single points on those structures. optB88-vdW is close kin to rev-vdW-DF2, so their agreement shows little, and RPBE has no dispersion, so it binds large fragments too weakly. A star marks what is adsorbed. Each fragment is alone in its cell on a clean face, where a film that grows is crowded and rough. Energies are electronic, with no zero-point energy unless they say so. The slab is Al48Ni36, with its lowest 48 atoms held, in a cell of 1.00 nm² by 25 Å, with a dipole correction. Its k-mesh is 2×2 shifted for structures and 3×3 shifted for energies, which are extrapolated from a Gaussian smearing of 0.2 eV. Each energy had a search for lower electronic states. rev-vdW-DF2's also tested for a magnet, and the other methods have spin only where it found one. Free molecules and solids were relaxed in rev-vdW-DF2 too, in cells and meshes of their own, and each method has one cutoff for them and the slab. Atoms count as bonded within 1.22 times the sum of their covalent radii plus 0.1 Å, and hollows of different stacking aren't told apart. Wavenumbers are with the slab held still, so by the reduced mass the stretch of a bond to one of its atoms is too low, by up to about half where that atom is much the lighter.", "search": "The learned potential PET-MAD relaxed 40 starts, which were made by docking it at random sites. It then tried 16 changes to the lowest. Another learned potential relaxed 96 more starts. DFT relaxed 2 of the proposed structures.", "known_errors": ["Against 9 binding energies of H, O and small molecules on Ru, Rh and Ir, derived from measurements, the mean absolute error was 0.33 eV (29% of the mean size) in rev-vdW-DF2, 0.49 (43%) in r²SCAN+rVV10, 0.33 (29%) in optB88-vdW and 0.29 (25%) in RPBE. In rev-vdW-DF2, all of them were too strong. RPBE's error is mostly that of NH₃ and two alkanes, which it binds too weakly or not at all. In rev-vdW-DF2, 7 differences between them of over 0.2 eV (0.61 on average) were 25% off, and 100% had the right sign. So rev-vdW-DF2 missed our pass mark (0.2 eV and 25%, with differences under 50% off and 85% right in sign). Trends between faces are barely tested. No measured case had a halogen, a precursor or a large ligand, or was on Mo or a compound.", "A random 75 early fragments were searched again, about three times as hard and from another seed. In rev-vdW-DF2 that found a state over 0.1 eV lower (3% of a mean formation energy) in 6 of them, by at most 0.8 eV. The larger ones among them had had about 50 to 65 starts on PET-MAD, where later ones have 112."], "first_starts_that_became_something_else_on_PET-MAD": {"CN* + H*": 4}, "formation_energy_eV": {"reaction": "CH4(g) + NH3(g) → CNH* + 3 H2(g)", "rev-vdW-DF2": 0.88, "r²SCAN+rVV10": 1.03, "optB88-vdW": 0.79, "RPBE": 1.64, "range": "0.85 eV, 78% of their mean size (0.24 eV without RPBE)", "signs": "agree"}, "in_rev-vdW-DF2": {"bonded": "C to 4 Al and 1 Ni; N to 2 Al", "bonds_to_the_slab_Å": {"C1–Al(s)": [1.96, 1.96, 2.45, 2.45], "C1–Ni(s)": [2.19], "N2–Al(s)": [1.96, 1.96]}, "own_bonds_Å": {"C1–N2": 1.49, "N2–H3": 1.02}, "bader_charge_e": -2.54, "bader_charges_e": {"C1": -1.36, "N2": -1.55, "H3": 0.37}, "work_function_eV": {"clean": 4.22, "with_it": 3.98}, "d_band_centre_of_the_bonded_atoms_when_clean_eV": -1.98, "largest_move_of_a_slab_atom_Å": 0.14, "wavenumbers_cm-1": "293 372 398 496 572 777 941 1103 3353", "poses_and_their_eV_above_it_on_the_structures_mesh": [["C to 4 Al and 1 Ni; N to 2 Al", 0.0], ["C to 2 Al", 1.21]], "structure_Å": "C1 0.00 0.00 0.68; N2 0.76 1.14 1.27; H3 0.78 1.18 2.29; Ni(s) 0.22 0.32 -1.47; Al(s) -0.11 2.35 -0.01; Al(s) 2.21 0.80 0.00; Al(s) -1.84 -0.09 0.02; Al(s) 0.63 -1.73 0.02"}, "run_times": ["a search for a fragment's poses with the learned potential PET-MAD (87 atoms): 218 s on 16 vCPUs (Intel Xeon).", "relaxations with a learned potential, and not DFT (87 atoms): 15 s on one shared H100.", "rev-vdW-DF2 relaxation of a slab, 3 runs (84 to 87 atoms): 53 to 76 s each on 16 vCPUs (AMD EPYC, Intel Xeon).", "rev-vdW-DF2 single point on a slab, with a search for lower electronic states, 3 runs (84 to 87 atoms): 25 to 516 s each on 16 vCPUs (AMD EPYC, Intel Xeon).", "r²SCAN+rVV10 single point on a slab, with a search for lower electronic states, 2 runs (84 to 87 atoms): 214 to 215 s each on 16 vCPUs (Intel Xeon).", "optB88-vdW single point on a slab, with a search for lower electronic states, 2 runs (84 to 87 atoms): 34 to 37 s each on 16 vCPUs (AMD EPYC).", "RPBE single point on a slab, with a search for lower electronic states, 2 runs (84 to 87 atoms): 46 to 58 s each on 16 vCPUs (AMD EPYC, Intel Xeon).", "rev-vdW-DF2 force constants of an adsorbate by finite differences in the DFT code (87 atoms): 343 s on 16 vCPUs (Intel Xeon)."]}